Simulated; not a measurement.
{"formula": "CaAu2GeSe2S2", "space_group": "C2", "property": "surface energy and band edges", "of": {"face": "(1 1 -1)", "terminations": ["half a plane of GeSeS, with Au at 1.39 Å beneath it as cut", "half a plane of GeSeS, with Au at 1.32 Å beneath it as cut"]}, "method": {"name": "r²SCAN+rVV10 on a slab", "program": "dft"}, "notes": ["The cut leaves half of one plane on each side, and a face that ends in a whole plane can have very different values.", "The slab's two sides differ, so its energy and stress are their means, and any pair of numbers is in the order of the terminations.", "The slab is bare and stoichiometric. A learned potential (PET-OMat) chose its cut and starting positions, from which r²SCAN+rVV10 relaxed it, with its middle held.", "The values leave out spin–orbit coupling.", "The remaining notes are on the crystal's structure and ground state.", "The gap in r²SCAN+rVV10 is typically 20 to 30% too narrow, by our tests."], "caution": "Some of these results are doubtful; see the notes after them.", "values": {"mean_surface_energy_J_per_m2": null, "ionisation_energy_eV": null, "electron_affinity_eV": null}, "structure": {"cell": {"a": 10.697, "b": 7.042, "c": 6.424, "beta": 125.86}, "sites": [["Ca", "2a", 0, 0, 0], ["Au", "2b", 0, 0.287, 0.5], ["Au", "2b", 0, 0.7168, 0.5], ["Ge", "2a", 0, 0.513, 0], ["Se", "4c", 0.1667, 0.3127, 0.9663], ["S", "4c", 0.1487, 0.7007, 0.3454]], "relaxed_in": "r²SCAN+rVV10", "starting_structure": "a calculated one from the Open Quantum Materials Database", "slab": {"atoms": 80, "thickness_A": 23.7, "surface_cell": {"a": 8.67, "b": 9.53, "gamma": 89.3}}}, "ground_state": {"method": "r²SCAN+rVV10", "program": "dft", "energy_above_hull_meV_per_atom": 89, "magnetic_order": "none"}, "notes_on_the_results": {"notes": ["More than 3.5 Å below the face, neighbouring atoms move 0.8 Å against each other as the slab relaxes, so it may no longer be a piece of this crystal. So its figures are unreliable, and none is given as a value.", "The cut breaks 1.2 Au–S (2.32 Å), 1.2 Au–Se (2.43 Å), 1.2 Ca–S (2.79 Å), 1.2 Ca–Se (2.92 Å), 1.2 Ge–S (2.25 Å) and 1.2 Ge–Se (2.38 Å) bonds per nm², besides 1.2 Au–Se (3.26 Å) and 1.2 Ca–Se (3.69 Å) contacts, for the two new faces together."], "on_the_method": {"known_error": "None applies, since it gives no value."}}, "run_times": {"this_property": ["The learned potential PET-OMat, first guess at the structure, which DFT may not use (8 atoms): 10 s on 4 vCPUs (Intel Xeon).", "The learned potential PET-OMat, screening and relaxations of candidate slabs, 4 runs (at most 128 atoms): from 1.8 min (1 face) to 8.0 min (12 faces) on 16 vCPUs, summing to 15 min.", "r²SCAN+rVV10 single point, 22 runs: from 10 s (16 atoms, 48 k-points) to 16 min (96 atoms, 30 k-points, cell with vacuum) on 16 vCPUs, summing to 57 min.", "r²SCAN+rVV10 single point, 3 runs: from 26 s (8 atoms, 96 k-points) to 36 s (16 atoms, 54 k-points) on 4 vCPUs (Intel Xeon), summing to 94 s.", "r²SCAN+rVV10 relaxation in a fixed cell, 6 runs (cell with vacuum): from 52 s (32 atoms, 6 k-points, 11 steps) to 4.6 min (80 atoms, 4 k-points, 10 steps) on 16 vCPUs, summing to 11 min.", "r²SCAN+rVV10 single point with band energies, 3 runs (bands at 17 k-points, cell with vacuum): from 1.8 min (48 atoms, 12 k-points) to 3.5 min (80 atoms, 9 k-points) on 16 vCPUs, summing to 7.4 min.", "r²SCAN+rVV10 single point with band energies, 2 runs (8 atoms, bands at 1 k-point): 12 s (48 k-points) and 16 s (75 k-points) on 4 vCPUs (Intel Xeon).", "HSE06 single point with band energies (8 atoms, 75 k-points, bands at 3 k-points): 30 s on 16 vCPUs (AMD EPYC).", "Together these used 24 vCPU-hours.", "These runs were for 6 cuts of its faces together."]}}